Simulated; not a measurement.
{"formula": "NaCuMgF6", "space_group": "P312", "property": "magnetic ordering temperature, exchange couplings and magnons", "method": {"name": "r²SCAN fit to collinear orders' energies, with a classical Monte Carlo", "program": "The DFT code and UppASD 6.0.2", "known_error": "Our tests had too few crystals with such spins to give its error."}, "notes": ["The couplings are from the energies of collinear orders, with the relaxed crystal held. 16 runs were made, in cells of up to 36 atoms. The k-meshes have 24 to 48 points.", "The Curie–Weiss temperature is much rougher than an ordering temperature, and can have the wrong sign where couplings compete.", "With the same couplings, quantum spins S would have mean-field and Curie–Weiss temperatures (S + 1)/S times as large as these classical ones.", "The remaining notes are on the crystal's structure and ground state.", "r²SCAN can choose the wrong magnetic order, or give one to a crystal that really has none."], "caution": "Some of these results are doubtful; see the notes after them.", "values": {"neel_temperature_K": null}, "structure": {"cell": {"a": 5.11, "c": 4.858}, "sites": [["Na", "1a", 0, 0, 0], ["Cu", "1d", "1/3", "2/3", 0.5], ["Mg", "1f", "2/3", "1/3", 0.5], ["F", "6l", 0.0133, 0.3692, 0.2853]], "relaxed_in": "r²SCAN", "starting_structure": "a calculated one from the Alexandria database"}, "ground_state": {"method": "r²SCAN", "program": "dft", "energy_above_hull_meV_per_atom": 0, "magnetic_order": "antiferromagnetic"}, "notes_on_the_results": {"notes": ["This fit gave KCuF₃ five times its measured temperature, so with spins on Cu none of the figures below is given as a value.", "They are fitted to E = −Σ J e·e over pairs of unit vectors, so a positive J favours parallel spins. There are 5 couplings, out to 8.9 Å, which take in those of longer bonds. The fit misses the energies by 0.00 meV per spin, where those energies span 1.0 meV per spin. The spins are Cu 2.0 μB, by the orders' net moments.", "The chief couplings in meV, each with the first atom's number of such neighbours and how their spins lie: Cu–Cu +0.02 (2 at 4.86 Å, opposed), +0.15 (6 at 5.11 Å, parallel), −0.09 (6 at 7.05 Å, opposed), 0.00 (6 at 7.05 Å, opposed), 0.00 (6 at 8.85 Å, parallel).", "All of one atom's couplings add up to: Cu +1.37 meV. In such a sum each counts as positive where it favours this order. In the model, parallel spins lie 0.51 meV per spin above this order, with the structure held.", "In the model this order is stable against every small turn, so no spiral, canting or other order lies lower.", "In a classical Monte Carlo (UppASD) it orders at 4.3 K, against 5.3 K in mean field. The Curie–Weiss temperature is +1.3 K for these classical spins.", "Magnons, by UppASD's linear spin-wave theory without anisotropy: their band is 1.8 meV wide, and long waves travel at 0.46 km/s in the fastest direction and 0.38 in the slowest.", "The remaining notes are on the crystal's structure and ground state.", "Without a U, the gap in r²SCAN of a compound with moments on an open d shell can be several times too narrow."]}, "run_times": {"this_property": ["r²SCAN single point, 6 runs (18 atoms, spin-polarised): from 16 s (48 k-points) to 44 s (45 k-points) on 4 vCPUs (Intel Xeon), summing to 2.8 min.", "r²SCAN single point, 10 runs (36 atoms, spin-polarised): from 8 s (24 k-points) to 34 s (30 k-points) on 16 vCPUs, summing to 3.6 min.", "UppASD, classical Heisenberg Monte Carlo temperature scan with the model's ground state and spin waves (2 spins and 26 couplings per cell, supercells of some thousands of spins): 20 s on 16 vCPUs (AMD EPYC).", "Together these used 74 vCPU-minutes."]}}